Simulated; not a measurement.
{"film": "amorphous In–Ga oxide (In:Ga = 3:1)", "defect": "an oxygen vacancy", "method": "Plane-wave PAW DFT in VASP 6.6.1, with the potentials In_d, Ga_d_GW, Zn, O and H, at 450 eV, in a periodic amorphous cell of about 72 metal atoms, made self-consistent at the one k-point (¼, ¼, ¼). Each run begins with a rough one in PBEsol, which in a charged cell gives a BRMIX warning, as it starts from neutral atoms. Every run is a single point at a structure that r²SCAN relaxed in our DFT code, in a cell that a learned potential had quenched. A defect's structure is a minimum from a search about one site. It needn't be the lowest there, nor its charge the stable one. The cell has one defect for about 100 O, and a uniform background cancels any charge. Its O are matched to the perfect film's by the least movement, which also names any vacant site, and a distance from the defect is from the nearest of that site and its H. r²SCAN and LAK are meta-GGAs, and HSE06 is a screened hybrid. A quadrupole coupling, as NMR sees it, is C_Q = eQV_zz/h, where V_zz is the largest principal value in size of the electric field gradient at the nucleus, with the atoms at rest and no spin. η is that tensor's asymmetry, from 0 to 1, and near 1 the sign of C_Q means little. Q is 2.85783 for ²H, −25.58 for ¹⁷O, 772 for ¹¹⁵In, 107 for ⁷¹Ga and 122 for ⁶⁷Zn, in mb (Pyykkö, Mol. Phys. 116, 1328, 2018), the last good to 8%. The cores are frozen, so their polarisation is left out. The atoms described are any H, any hydroxyl's O, the nearest metal to any H on metal and, where electrons are trapped, the nearby metal or pair of metals whose spheres gain most s electrons in r²SCAN. Beside an H, those must also match the metals that hold the electrons in our DFT code. If that leaves no O or no metal, the most changed one is added, which is that within 4 Å whose 1s level the defect moves most, up or down. In, Ga and Zn count as bonded to O within 2.65, 2.35 and 2.5 Å, and to H within 2.45, 2.2 and 2.25, and H to O within 1.3.", "film's_making": "The film is modelled by 8 cubic, periodic and stoichiometric cells of 180 atoms, with no surface and no hydrogen of their own. A learned potential cooled each from a melt, at 10 K/ps from 1,900 to 700 K, at no pressure. r²SCAN relaxed the cells to zero pressure, though a cube keeps a shear stress of about 1 GPa, and aged them: it put a vacancy (neutral, and +2) or a proton at each O, or a hydride beside each metal atom, relaxed, undid that and relaxed again, and kept any form that was over 0.04 eV lower with no O–O or metal–metal bond. A wider search can still find lower ones. A sputtered or ALD film isn't made so, and its structure may differ.", "known_errors": "Against PySCF's r²SCAN with all electrons in 11 small molecules, the gradients at In, Ga and Zn were on average 10 to 12% too small with the usual potentials, and 2 to 4% with semicore ones, which free the next s and p shells. With either they were about 4% too small at O, and 3% too large at H. In four cells of amorphous InGaZnO₄, semicore potentials raised In's by 10%, Ga's by 9% and Zn's by 4%. No value here is corrected for that. In five defects' cells with the usual potentials, a cutoff of 600 eV or four k-points moved an element's in r²SCAN by under 1% on average. No larger cell was tried, and no second code has repeated a film.", "lab_check": "Against seven measured couplings of Zn, Ga and O in crystalline oxides and hydroxides, r²SCAN's median miss was 20%, which misses our bar of 15%, LAK's 20% and HSE06's 18%. r²SCAN's were 20 to 26% too small at three Ga, 43% at the one Zn, and up to 17% too large at three O. With semicore potentials, which we tried afterwards, its median miss was 18%. We found none at In or H, or in a film.", "series": "Quadrupole couplings: oxygen vacancies in amorphous In–Ga oxide (In:Ga = 3:1)", "cell": {"name": "cell 8, site 112", "atoms_with_no_defect": "In54 Ga18 O108", "side_Å": 13.25, "film's_density_g/cm³": 6.51}, "charge": "0", "metals_about_the_vacant_site_in_the_perfect_film": "In3Ga", "atoms_within_4_Å_of_the_defect_or_described_below,_by_their_numbers_in_this_cell,_xyz_in_Å": "the vacant site: 0.00 0.00 0.00; In 4: 0.80 0.90 -1.13; In 48: 0.34 -1.93 -0.18; Ga 65: -2.34 -0.15 0.65; O 136: -1.46 -1.84 1.15; In 30: -0.05 1.89 1.87; O 86: -0.25 2.67 -0.11; O 84: -1.58 0.51 2.30; O 154: -0.74 1.07 -2.77; O 129: -2.66 1.54 -0.11; O 168: -0.38 -2.31 -2.06; O 110: 2.02 1.73 1.79; O 96: 2.25 -2.30 0.58; O 104: -3.04 -1.13 -0.83; In 39: -0.82 -1.35 3.24; O 157: 2.37 2.49 -1.09; O 116: 2.32 0.20 -2.75; In 52: -1.11 -0.86 -3.39; O 89: 1.24 -1.08 3.40; O 95: 3.78 0.14 -0.02", "about_this_form": ["In r²SCAN this form's highest filled level lies 0.3 to 0.7 eV under the conduction edge. "], "nuclei": [{"nucleus": "¹⁷O of atom 136", "is": "the most changed O within 4 Å", "neighbours_(and_how_many_O_each_metal_has)": "Ga at 1.97 Å (5 O), In at 2.24 Å (4 O), In at 2.24 Å (6 O), In at 2.28 Å (5 O)", "from_the_defect_Å": 2.61, "in_the_perfect_film": "Ga at 2.10 Å (5 O), In at 2.20 Å (5 O), In at 2.21 Å (5 O), In at 2.21 Å (6 O)", "moved_from_there_Å": 0.16, "in_the_perfect_film_in_r²SCAN": {"C_Q_MHz": -1.7, "η": 0.47}, "C_Q_MHz": {"r²SCAN": -1.32, "LAK": -1.32, "HSE06": -1.36}, "η": {"r²SCAN": 0.88, "LAK": 0.84, "HSE06": 0.77}}, {"nucleus": "¹¹⁵In of atom 4", "is": "a metal with a share of the trapped electrons", "neighbours": "O at 2.24, 2.25, 2.30 and 2.33 Å; nearest metal In at 3.01 Å", "from_the_defect_Å": 1.65, "in_the_perfect_film": "O at 2.11, 2.11, 2.20, 2.20, 2.22 and 2.41 Å; nearest metal In at 3.02 Å", "moved_from_there_Å": 0.51, "s_electrons_gained_in_r²SCAN": 0.18, "in_the_perfect_film_in_r²SCAN": {"C_Q_MHz": -139, "η": 0.85}, "C_Q_MHz": {"r²SCAN": -211, "LAK": -227, "HSE06": -226}, "η": {"r²SCAN": 0.31, "LAK": 0.27, "HSE06": 0.29}}, {"nucleus": "¹¹⁵In of atom 48", "is": "a metal with a share of the trapped electrons", "neighbours": "O at 2.06, 2.08, 2.20 and 2.24 Å; nearest metal In at 3.01 Å", "from_the_defect_Å": 1.96, "in_the_perfect_film": "O at 2.04, 2.05, 2.12, 2.16 and 2.21 Å; nearest metal Ga at 3.04 Å", "moved_from_there_Å": 0.22, "s_electrons_gained_in_r²SCAN": 0.05, "in_the_perfect_film_in_r²SCAN": {"C_Q_MHz": -188, "η": 0.94}, "C_Q_MHz": {"r²SCAN": 195, "LAK": 200, "HSE06": 207}, "η": {"r²SCAN": 0.9, "LAK": 0.76, "HSE06": 0.88}}], "other_atoms_within_4_Å": {"columns": "the atom (and its neighbours), its distance from the defect in Å, C_Q in MHz in the perfect film in r²SCAN, the same here in r²SCAN, LAK and HSE06, and η here in r²SCAN", "rows": ["Ga 65 (5 O) 2.43 17.5 38.7 39.1 39.7 0.02", "In 30 (5 O, was 6 O) 2.66 -225 216 215 230 0.70", "O 86 (In3Ga) 2.69 4.35 4.40 4.20 4.58 0.39", "O 84 (In3Ga) 2.84 2.03 2.38 2.23 2.49 0.94", "O 154 (In2Ga) 3.06 5.75 4.73 4.43 5.00 0.22", "O 129 (Ga3) 3.08 5.03 4.91 4.60 5.12 0.12", "O 168 (In3) 3.12 5.19 5.06 4.57 5.34 0.41", "O 110 (In3) 3.21 4.82 5.02 4.62 5.32 0.72", "O 96 (In2Ga) 3.27 4.35 4.23 3.72 4.48 0.34", "O 104 (In2Ga) 3.35 4.80 4.62 4.32 4.80 0.49", "In 39 (6 O) 3.60 174 191 189 201 0.69", "O 157 (In4) 3.61 1.22 1.09 1.04 1.13 0.35", "O 116 (In3Ga) 3.61 2.83 -2.91 -2.85 -2.98 0.67", "In 52 (4 O) 3.67 222 199 197 210 0.85", "O 89 (In3) 3.77 4.54 4.66 4.39 4.81 0.61", "O 95 (In2Ga) 3.78 5.69 5.71 5.30 5.95 0.55"]}, "run_times": ["r²SCAN ground state, with core levels and field gradients, in VASP, 2 runs (179 to 180 atoms): 476 to 496 s each on 16 vCPUs (AMD EPYC).", "LAK ground state, with core levels and field gradients, in VASP (179 atoms): 941 s on 16 vCPUs (AMD EPYC).", "HSE06 ground state, with core levels and field gradients, in VASP (179 atoms): 3,335 s on 16 vCPUs (AMD EPYC)."]}